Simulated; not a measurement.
{"formula": "Na4AgVCl8", "space_group": "Cmmm", "property": "orbital make-up of the electronic states", "method": {"name": "r²SCAN+U+rVV10 (U = 1 eV on V), with Löwdin's projections of the states", "program": "our DFT code", "known_error": "In our tests on eleven compounds of Cr to Ni, VASP's U, which acts on other orbitals than our DFT code's, gave the d states 1 to 9 points more of the valence edge, in one made the lowest empty state another band's, and moved the d states' centre up by up to 0.4 eV and the anion's p down by up to 0.6 in the five where those were compared, while another choice of orbitals often changes a share by 10 to 60% of itself."}, "notes": ["Our DFT code projects the states on free atoms' orbitals, made orthogonal by Löwdin's method, and our own script averages over energy, so counts and shares are approximate.", "A shell's centre is the mean energy of the middle 80% of its filled states, over all its element's atoms, and its marks are the means around their 10% and 90% points. Its count includes its share of the bonds, so a formally empty shell has one too.", "Energies are from the valence-band top, and states are counted down to −12 eV, or −17 for V 3d and Cl 3p. A shell may have gaps between its marks, so its centre is a mean and needn't be a level. Weight in a distant band can pull a mark far out, and the centre too.", "The U lowers the filled states of the shell that it acts on and raises the empty ones, so these figures depend on its size.", "The shares of the highest filled and the lowest empty state are means over any states that are degenerate with them. Those within 0.3 eV can differ, since a flatter band nearby can outweigh that state.", "The rest of the states lies in shells that aren't named, such as most elements' outer s, or in no orbital, as between the atoms. Most metals' empty p shells aren't projected on, so their neighbours' counts and shares take in part of that weight.", "The remaining notes are on the crystal's structure and ground state.", "In our tests on five chlorides and bromides, the gap in r²SCAN with a U was up to 1.5 eV too narrow.", "r²SCAN+U+rVV10 can choose the wrong magnetic order, or give one to a crystal that really has none."], "caution": "The crystal's structure or ground state is in some doubt; see the notes after the results.", "values": {"filled_shells": {"Ag 4d": {"electrons_per_atom": 9.9, "centre_eV": -1.82, "lower_mark_eV": -3.5, "upper_mark_eV": -0.4}, "V 3d": {"electrons_per_atom": 3.4, "centre_eV": -2.17, "lower_mark_eV": -5.0, "upper_mark_eV": -0.6}, "Cl 3p": {"electrons_per_atom": 5.6, "centre_eV": -2.77, "lower_mark_eV": -4.0, "upper_mark_eV": -1.5}}, "shares_within_0.3_eV_of_the_valence_band_top_percent": {"Ag 4d": 49, "Cl 3p": 46, "V 3d": 3, "the rest": 2}, "shares_within_0.3_eV_of_the_conduction_band_bottom_percent": {"V 3d": 81, "Cl 3p": 15, "Ag 4d": 2, "the rest": 2}, "shares_of_the_highest_filled_state_percent": {"Cl 3p": 50, "Ag 4d": 48, "the rest": 1}, "shares_of_the_lowest_empty_state_percent": {"V 3d": 86, "Cl 3p": 12, "the rest": 2}}, "structure": {"cell": {"a": 7.701, "b": 10.896, "c": 7.904}, "sites": [["Na", "8m", 0.25, 0.25, 0.2458], ["Ag", "2a", 0, 0, 0], ["V", "2d", 0, 0, 0.5], ["Cl", "4i", 0, 0.2393, 0], ["Cl", "4j", 0, 0.2255, 0.5], ["Cl", "8o", 0.2212, 0, 0.2885]], "relaxed_in": "r²SCAN+U+rVV10 (U = 1 eV on V)", "starting_structure": "a calculated one, made by putting other elements into a structure from the Materials Project or the Crystallography Open Database and relaxing it with the learned potential PET-OMat"}, "ground_state": {"method": "r²SCAN+U+rVV10", "program": "our DFT code", "energy_above_hull_meV_per_atom": 8, "magnetic_order": "antiferromagnetic", "kind_of_order_is_decided_in_this_method": false}, "notes_on_the_results": {"notes": ["The remaining notes are on the crystal's structure and ground state.", "The magnetic order is undecided, since the lowest states are too close to rank with confidence.", "The electrons with a U may settle in several states, and this is the lowest that a search found in this cell."]}, "run_times": {"this_property": ["Our DFT code, r²SCAN+U+rVV10 single point with density of states (28 atoms, 48 k-points, 280-point k-mesh for the density of states, spin-polarised): 1.9 min on 16 vCPUs (Intel Xeon)."]}}